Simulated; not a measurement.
{"film": "amorphous Ga–Zn oxide (Ga:Zn = 1:5)", "defect": "one added Cl", "series": "Added Cl atoms in amorphous Ga–Zn oxide (Ga:Zn = 1:5), from site to site", "method": "Plane-wave PAW DFT in our DFT code, at the one k-point (¼, ¼, ¼) and at the film's own fixed lattice. r²SCAN found the structures, with the middle of a smooth cutoff at 330 eV in the searches and then at 540 eV. HSE06, DD-PBE0 and HISS are single points at those structures, at 510 eV. DD-PBE0 has 1/ε∞ = 0.288 of exact exchange, by the film's calculated ε∞, and HISS is a double range-separated hybrid. An even number of electrons was relaxed without spin, and then tested for a lower magnetic state in r²SCAN, but not in the hybrids. \"HSE06, relaxed\" is no single point, but has each structure converged again in HSE06. At each charge DFT relaxed starting structures about the site. Where a first round of those gave a form of the wanted sort, with an even number of electrons, a learned potential proposed more. The lowest form of that sort was taken, which needn't be the lowest in the cell. Where hops were searched, it then settled, step by step, into any lower minimum that it reaches with its charge kept, either over less than 0.2 eV or, if that minimum is no hop away, by a way no higher than its lowest hop. The film wasn't annealed about it. Only the ion Cl⁻ was searched, between the film's atoms or in the place of an O that it pushes out. The first starts lay within about 3.5 Å of the chosen O, and were followed wherever they relaxed to. A formation energy has the Fermi level at the same method's conduction edge, counts Cl from ½Cl₂ at rest, and has Kumagai and Oba's correction for a charge's images. The edges are from a 2×2×2 mesh through Γ. Electrons that spread over more than a quarter of the atoms are the band's, and give no value. Atoms' charges and spins, lengths and harmonic wavenumbers are r²SCAN's, the last with all but the defect's own atoms held. A free energy adds the ideal gases, those atoms' modes and an O₂'s spin states, less the chosen O's three modes for each O of the film that those atoms include or replace, and no other change in the film's vibrations or edges. To see whether the glass itself had relaxed, each of r²SCAN's forms was undone and relaxed, which can miss a gain. A form one hop away wasn't, and may include one. It's the end of a hop that was recorded, and others may end lower. In, Ga and Zn count as bonded to O, F or N within 2.65, 2.35 and 2.5 Å, and to Cl within 0.35 more. Two anions are bonded within 2.1 Å, or 2.3 with Cl. A metal's count of O leaves out an added O₂. Its bond to O is broken or made if it passes that length by 0.15 Å on both sides. Coordinates are in Å from the middle of the defect's anions, or from the O that has most of a lone hole, as are a form's distances to the chosen site and to other forms. The film's change leaves out any atom that is added or taken out, with its bonds.", "film's_making": "The film is modelled by 7 cubic, periodic and stoichiometric cells of 150 atoms, with no surface and no hydrogen of their own. A learned potential cooled each from a melt, at 30 K/ps from 1,900 to 700 K, at no pressure. Most compositions were cooled more slowly, but those like this one then tend to crystallise. 1 more of this film's cells was dropped for beginning to crystallise. r²SCAN relaxed the cells to zero pressure, though a cube keeps a shear stress of about 1 GPa, and aged them: it put a vacancy (neutral, and +2) or a proton at each O, or a hydride beside each metal atom, relaxed, undid that and relaxed again, and kept any form that was over 0.04 eV lower with no O–O or metal–metal bond. A wider search can still find lower ones. A sputtered or ALD film isn't made so, and its structure may differ.", "known_errors": "At 30 sites of ten such defects in three compositions, r²SCAN's search was repeated with up to twice the starts and other random shakes. Of their 55 forms, 51 kept their energy within 0.05 eV. The other four differed by 0.3 to 0.5 eV (20 to 35% of r²SCAN's mean gap), two each way, so a search can miss a lower form. In cells four times as large, relaxed again in r²SCAN at the lower cutoff and with no new search, 55 formation energies moved by 0.13 eV, and 39 levels by 0.12 (root mean squares; both about 9% of that gap). Those of charged added O, of two holes and of two trapped electrons moved by up to 0.5. At the same structures, 16 r²SCAN levels differed in VASP by 0.04 eV, and 47 formation energies by 0.08 (root mean squares; 3 and 6% of that gap).", "lab_check": "No energy or level of this defect in an amorphous film was compared with a measurement, so those and their trends with composition are unchecked. In crystals, the enthalpies of making ZnCl₂, GaCl₃ and InCl₃ from their metals' oxides and Cl₂, with O₂ given off, were compared with measured ones, at 298 K and with r²SCAN's harmonic modes. HSE06's were 0.06 eV off for each Cl (a root mean square; 25% of these small enthalpies), within our bar of 0.2 eV, r²SCAN's 28%, DD-PBE0's 24% and HISS's 9%. HSE06's changes between metals were off by 12% of the measured changes, within our bar of 50%. None has dispersion, which would lower these open crystals, so errors may cancel there. HSE06's gap of amorphous InGaZnO₄ is 21% under measured ones, and DD-PBE0's and HISS's are 8 to 9% over.", "cell": {"atoms": "Ga12 Zn60 O78", "side_Å": 12.43, "film's_density_g/cm³": 5.27}, "site": "cell 1, site 86, an O that was chosen at random, apart from its cell's others", "cell's_gap_eV": {"r²SCAN": 1.38, "HSE06": 2.58, "DD-PBE0": 3.65, "HISS": 3.5, "HSE06, relaxed": 2.58}, "calculated_static_permittivity_in_the_correction": 11.1, "charges": [{"charge": "−1", "starting_structures": "45", "it_is": "a chloride ion", "its_anions": [{"atom": "Cl", "its_metals_(and_how_many_O_each_has)": "Zn at 2.35 Å (3 O), Zn at 2.47 Å (4 O)", "Bader_charge_e": -0.68}], "from_the_chosen_site_Å": 2.83, "film's_change": {"furthest_move": "O by 1.16 Å", "move_over_0.5_Å": "5 O, 5 Zn and 2 Ga", "bonds_broken": "6 Zn–O", "bonds_made": "2 Ga–O and 6 Zn–O"}, "atoms_within_3.5_Å_xyz": "Cl 0.00 0.00 0.00; Zn -0.76 -1.73 -1.39; Zn 2.42 -0.38 -0.28; O 2.36 -0.56 1.65; O -2.56 -1.28 -0.88; Ga -0.82 2.73 -0.96; O 0.84 2.88 -0.27; Ga 1.09 -1.79 2.18; O -2.28 2.02 -0.08; Zn -2.63 0.62 -1.44; O 0.05 -2.84 1.15; Zn 0.66 0.74 -2.99; O -1.07 1.66 -2.49; O 2.40 0.85 -2.00; O 0.22 -1.17 -3.04; O 2.22 -2.31 -1.02", "its_own_atoms'_wavenumbers_cm⁻¹": [242, 210, 148], "formation_energy_eV": {"r²SCAN": -1.01, "HSE06": -0.86, "DD-PBE0": -1.29, "HISS": -1.11, "HSE06, relaxed": -0.87}, "of_which_the_images'_correction_in_r²SCAN_eV": 0.11, "to_add_for_a_free_energy_eV": {"against": "1 bar of Cl₂"}}], "notes": ["At charge −1, this is the form into which it settled while its hops were searched, 0.05 eV under the first search's lowest in r²SCAN.", "At charge −1, the film doesn't go back once the defect is undone, but in r²SCAN stays 0.09 eV over where it began."], "note_on_the_runs": "A run of rough relaxations has up to four, with the time of all and the steps of the longest.", "run_times": ["rough r²SCAN relaxations of a search, in our DFT code, 15 runs (150 to 151 atoms): 87 to 957 s each on 4 vCPUs (AMD EPYC, Intel Xeon).", "relaxations with a learned potential, and not DFT (151 atoms): 5 s on one shared H100.", "r²SCAN relaxation and single point, in our DFT code, 5 runs (150 to 151 atoms): 145 to 289 s each on 8 vCPUs (AMD EPYC, AMD EPYC 9755, Intel Xeon).", "single points in HSE06, DD-PBE0, HISS, with the search for lower states, in our DFT code, 2 runs (151 atoms): 35 to 40 s each on one H100.", "HSE06 relaxation and single point, in our DFT code, 2 runs (151 atoms): 21 to 23 s each on one H100.", "r²SCAN force constants by finite differences, in our DFT code, 3 runs (150 to 151 atoms): 187 to 278 s each on 8 vCPUs (AMD EPYC, AMD EPYC 9755).", "the molecule Cl₂ in each method, with its modes, in our DFT code (2 atoms): 319 s on 8 vCPUs (Intel Xeon).", "rough r²SCAN relaxations of a search, in our DFT code (150 atoms): 29 s on 8 vCPUs (AMD EPYC).", "single points in HSE06, DD-PBE0, HISS, with the search for lower states, in our DFT code (150 atoms): 35 s on one H200.", "HSE06 relaxation and single point, in our DFT code (150 atoms): 19 s on one H200.", "single points in r²SCAN, HSE06, DD-PBE0, HISS, with the search for lower states, in our DFT code (150 atoms): 97 s on one H200.", "single points in HSE06, with the search for lower states, in our DFT code (150 atoms): 37 s on one H200."]}